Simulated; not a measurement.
{"formula": "Fe2Mo3O12", "space_group": "Pbcn", "property": "refractive index and optical absorption", "method": {"name": "r²SCAN+U by independent particles, moved to HSE06's gap, without excitons, local fields, phonons or spin–orbit coupling", "program": "dft", "known_error": "We have no test on magnets, and in our tests on 54 other crystals with direct gaps over 1.2 eV, it missed the refractive index measured below the gap by 3% on average."}, "notes": ["In a magnet one shift for all transitions is crude, and those within an ion's own shell, which colour many such crystals, are missing.", "The onsets share the error of HSE06's gap. In our tests on 44 magnetic insulators of 3d metals, HSE06 missed the measured gap, mostly an edge of absorption, by 0.7 eV on average, and was usually too wide.", "Coordinates of k are in the reciprocal axes of the conventional cell.", "The remaining notes are on the crystal's structure and ground state.", "In our tests on oxides, the gap in r²SCAN with a U missed measured ones by 0.5 eV on average, and was about as often too wide as too narrow.", "r²SCAN+U can choose the wrong magnetic order, or give one to a crystal that really has none."], "values": {"refractive_index_at_long_wavelengths": 1.98, "electronic_permittivity": 3.91, "refractive_index_at_589_nm": 2.05, "refractive_index_at_589_nm_by_polarisation": {"along a": 2.04, "along b": 2.06, "along c": 2.05}, "birefringence_at_long_wavelengths": 0.017, "birefringence_at_589_nm": 0.021, "abbe_number": 18, "onset_of_direct_absorption_at_1_per_μm_eV": 3.92, "onset_above_band_gap_eV": 0.01, "onset_of_direct_absorption_at_10_per_μm_eV": 4.18, "direct_absorption_at_589_nm_per_μm": 0, "efficiency_of_an_ideal_solar_cell_0.5_μm_thick_by_direct_absorption_percent": 0.1}, "structure": {"cell": {"a": 12.863, "b": 9.324, "c": 9.394}, "sites": [["Fe", "8d", 0.1198, 0.2508, 0.0364], ["Mo", "4c", 0, 0.5227, 0.25], ["Mo", "8d", 0.1457, 0.0992, 0.3776], ["O", "8d", 0.0239, 0.1747, 0.418], ["O", "8d", 0.0568, 0.37, 0.8832], ["O", "8d", 0.0967, 0.4118, 0.175], ["O", "8d", 0.1405, 0.0881, 0.9031], ["O", "8d", 0.1754, 0.133, 0.1971], ["O", "8d", 0.2409, 0.1751, 0.4897]], "relaxed_in": "r²SCAN+U (U = 2.5 eV on Fe and 2.7 eV on Mo)", "starting_structure": "a calculated one from the Materials Project"}, "ground_state": {"method": "r²SCAN+U", "program": "dft", "energy_above_hull_meV_per_atom": 0, "magnetic_order": "antiferromagnetic"}, "notes_on_the_results": {"notes": ["Every transition is moved up by 0.96 eV, which makes the least direct gap 3.91 eV, as in HSE06. That is also its band gap.", "The transition across r²SCAN+U's least direct gap, at a point near k = (0.49, 0.5, 0.37), is weak: its Kane energy 2|p|²/m is 0.04 eV, as a mean over polarisations (0.01 along a, 0.07 along b and 0.04 along c). Several states lie at each end, and the Kane energy is summed over those at one end. The first transition at that point whose mean Kane energy is 1 eV or more lies 0.60 eV higher.", "The polarisations' onsets lie close together: their spread, from where one reaches 1 per μm to where all do, is 0.01 eV.", "Up to 11 eV, the mean ε₂, smoothed, has peaks of 3.5 at 4.7 eV, 5.7 at 6.1 eV and 4.8 at 8.5 eV."]}, "run_times": {"this_property": ["HSE06 single point with band energies (68 atoms, 4 k-points, bands at 3 k-points, spin-polarised): 89 s on 32 vCPUs (AMD EPYC).", "r²SCAN+U single point with independent-particle optics (68 atoms, 36 k-points, 327 empty bands, spin-polarised): 78 min on 32 vCPUs (AMD EPYC).", "r²SCAN+U single point with independent-particle optics (68 atoms, 36 k-points, 1 k-point for the optics, 212 empty bands, spin-polarised): 5.7 min on 16 vCPUs (AMD EPYC).", "Together these used 44 vCPU-hours."]}}